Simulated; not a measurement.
{"formula": "PbLu2S4", "space_group": "Pnma", "property": "refractive index and optical absorption", "method": {"name": "r²SCAN with spin–orbit coupling, by independent particles, with the shift that would give HSE06's gap without the coupling, and without excitons, local fields or phonons", "program": "dft", "known_error": "In our tests it missed 15 measured gaps of compounds of Tl, Pb or Bi by 0.4 eV on average, mostly too low, and eight refractive indices were 4% too high."}, "notes": ["Each transition is smeared by 0.1 eV, which limits how well an onset is placed.", "The remaining notes are on the crystal's structure and ground state.", "The gap in r²SCAN is typically 20 to 30% too narrow, by our tests.", "With spin–orbit coupling a gap in r²SCAN is usually too narrow, so it needn't be nearer the real one than the gap without."], "caution": "Some of these results are doubtful; see the notes after them.", "values": {"refractive_index_at_long_wavelengths": 2.7, "electronic_permittivity": 7.31, "refractive_index_at_589_nm": 2.93, "refractive_index_at_589_nm_by_polarisation": {"along a": 2.93, "along b": 2.93, "along c": 2.94}, "birefringence_at_long_wavelengths": 0.013, "birefringence_at_589_nm": 0.006, "abbe_number": null, "onset_of_direct_absorption_at_1_per_μm_eV": 2.94, "onset_above_band_gap_eV": 0.42, "onset_of_direct_absorption_at_10_per_μm_eV": 3.28, "direct_absorption_at_589_nm_per_μm": 0, "efficiency_of_an_ideal_solar_cell_0.5_μm_thick_by_direct_absorption_percent": 4.7}, "structure": {"cell": {"a": 12.059, "b": 3.889, "c": 14.047}, "sites": [["Pb", "4c", 0.2525, 0.25, 0.1675], ["Lu", "4c", 0.0605, 0.25, 0.3858], ["Lu", "4c", 0.0859, 0.25, 0.9044], ["S", "4c", 0.0883, 0.25, 0.5732], ["S", "4c", 0.2973, 0.25, 0.8353], ["S", "4c", 0.3766, 0.25, 0.5323], ["S", "4c", 0.461, 0.25, 0.2827]], "relaxed_in": "r²SCAN", "starting_structure": "a calculated one from the Materials Project"}, "ground_state": {"method": "r²SCAN", "program": "dft", "energy_above_hull_meV_per_atom": 0, "magnetic_order": "none"}, "notes_on_the_results": {"notes": ["Every transition is moved up by 0.51 eV, which without the coupling would make the least direct gap 3.13 eV, as in HSE06. The coupling narrows r²SCAN's least direct gap by 0.30 eV, to 2.32 eV, which the shift makes 2.83 eV. It narrows r²SCAN's band gap by 0.33 eV, and the same change turns the 2.85 eV in HSE06 into 2.52 eV.", "The polarisations' onsets lie close together: their spread, from where one reaches 1 per μm to where all do, is 0.05 eV.", "Up to 10 eV, the mean ε₂, smoothed by 0.1 eV, has a peak of 12 at 5.1 eV.", "The mean index rises by 0.2190 from 656 to 486 nm, for an Abbe number of 8.8, which doesn't count, since with phonons the crystal would absorb some of that light across its indirect gap.", "Sunlight (AM1.5G) offers 5.9 mA/cm² above the band gap of 2.52 eV, of which a film 500 nm thick on a mirror, with no reflection at its front, absorbs 2.3 by direct transitions. With only the radiative loss of a perfect absorber with that gap, a film's efficiency would be 4.7%. With so indirect a gap a real film also absorbs with a phonon's help, as silicon does, and could be far more efficient.", "Without the coupling, by the same functional and shift, absorption would reach 1 per μm at 3.39 eV, which is 0.54 eV above its band gap of 2.85 eV; the spread between polarisations would be 0.18 eV; the index at 589 nm would be 2.84; the Abbe number would be 11.7; a film's efficiency would be 1.7%.", "The remaining notes are on the crystal's structure and ground state.", "The ground state's band edges weren't searched for again with spin–orbit coupling, so its gap with that may be too wide."]}, "run_times": {"this_property": ["r²SCAN single point (28 atoms, 20 k-points): 13 s on 4 vCPUs (AMD EPYC).", "r²SCAN single point (28 atoms, 56 k-points): 15 s on 16 vCPUs (AMD EPYC).", "HSE06 single point with band energies (28 atoms, 24 k-points, bands at 4 k-points): 30 s on 32 vCPUs (AMD EPYC).", "r²SCAN+SOC single point with band energies (28 atoms, 20 k-points, with a search for the band edges over many further k-points): 35 s on 16 vCPUs (AMD EPYC).", "r²SCAN+SOC single point with independent-particle optics (28 atoms, 48 k-points, 384-point k-mesh for the optics, 674 bands): 16 min on 16 vCPUs (AMD EPYC).", "r²SCAN single point with independent-particle optics (28 atoms, 48 k-points, 384-point k-mesh for the optics, 337 bands): 2.5 min on 16 vCPUs (AMD EPYC).", "r²SCAN single point with independent-particle optics (28 atoms, 24 k-points, 337 bands, k·p interpolation between the k-points): 2.7 min on 4 vCPUs (AMD EPYC).", "Together these used 5.7 vCPU-hours."]}}